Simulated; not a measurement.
{"formula": "Hf2Ni3Rh3", "space_group": "Pmmm", "property": "Bader charges", "method": {"name": "r²SCAN, with Bader's analysis of the density", "program": "our DFT code", "known_error": "In our tests on over 100 crystals, our DFT code's and VASP's mean charges of an element differed by 0.01 e in the median, and by about 0.3 e at most, in perchlorates, where our DFT code's match a calculation with all the electrons."}, "notes": ["Sites are numbered by element in the order of the structure's list, and are given only where an element's atoms differ by 0.05 e or more.", "A Bader charge is not an oxidation state: in a salt it's usually smaller, and in an alloy it also counts how the atoms share the space.", "Our own script averages the atoms' charges, and gives any maximum of the density on a bond between two like atoms of a non-metal or metalloid to those atoms.", "Electrons between the atoms, as in an electride, count as an atom's unless the density has a maximum there.", "The values leave out spin–orbit coupling.", "The remaining notes are on the crystal's structure and ground state.", "r²SCAN can give a metal moments that are too large, or that the real one lacks, and can choose the wrong order."], "values": {"mean_charges_e": {"Hf": 1.7, "Ni": -0.33, "Rh": -0.81}, "charges_of_unlike_sites_e": {"Ni1": -0.39, "Ni2": -0.29, "Rh1": -0.92, "Rh2": -0.75, "Rh3": -0.75}, "mean_basin_volumes_Å3": {"Hf": 11.8, "Ni": 12.7, "Rh": 16.6}}, "structure": {"cell": {"a": 3.839, "b": 3.883, "c": 7.484}, "sites": [["Hf", "2q", 0, 0, 0.2489], ["Ni", "1e", 0, 0.5, 0], ["Ni", "2t", 0.5, 0.5, 0.2446], ["Rh", "1b", 0.5, 0, 0], ["Rh", "1d", 0.5, 0, 0.5], ["Rh", "1g", 0, 0.5, 0.5]], "relaxed_in": "r²SCAN", "starting_structure": "a calculated one, made by putting other elements into a structure from the Materials Project or the Crystallography Open Database and relaxing it with the learned potential PET-OMat"}, "ground_state": {"method": "r²SCAN", "program": "our DFT code", "energy_above_hull_meV_per_atom": 0, "magnetic_order": "ferromagnetic"}, "run_times": {"this_property": ["Our DFT code, r²SCAN single point with Bader charges (8 atoms, 800 k-points, spin-polarised): 49 s on 16 vCPUs (AMD EPYC)."]}}